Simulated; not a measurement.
{"material": "amorphous Si oxynitride with 23% N", "nominal_atomic_percent": {"N": 14.77, "O": 49.44, "Si": 35.79}, "how_its_cells_were_made": "The learned potential PET-MAD-S 1.6 cooled 6 melts of about 97 atoms (starting temperature 3800 to 4300 K) at 83 to 95 K/ps, with its pressure corrected to DFT's, to 45% of their starting temperature, and then to 300 K in a few ps. VASP, in r²SCAN+rVV10 without spin, then relaxed each glass's atoms and volume at 0 K. Springs kept the hot anions from pairing. So fast a quench leaves more disorder than a real glass has, and the composition may really crystallise or unmix.", "cell": "Number 2 of 6. One cell's values scatter about the glass's.", "atoms_in_the_cell": {"N": 16, "O": 50, "Si": 37}, "structure": {"method": "A learned potential's quench, last relaxed in r²SCAN+rVV10 by our DFT code.", "cubic_cell_side_angstrom": 11.457, "positions_angstrom": {"N": [[7.79, 4.07, 0.86], [3.89, 6.2, 3.3], [3.79, 3.49, 8.27], [8.72, 10.89, 6.01], [8.34, 4.25, 3.26], [0.22, 3.0, 0.63], [8.91, 1.53, 8.02], [7.49, 9.19, 10.08], [6.27, 2.35, 7.42], [6.89, 2.96, 9.74], [10.93, 7.23, 3.09], [3.22, 7.73, 5.55], [7.5, 7.09, 8.17], [7.63, 8.46, 5.78], [10.81, 8.31, 0.38], [10.71, 9.02, 5.51]], "O": [[5.56, 6.73, 6.45], [1.65, 4.1, 7.25], [0.96, 3.68, 9.68], [7.8, 5.88, 5.48], [1.4, 5.92, 4.57], [10.97, 0.33, 0.68], [11.01, 11.12, 7.38], [1.42, 8.83, 3.94], [4.5, 1.21, 3.98], [5.47, 11.0, 2.33], [3.57, 5.2, 5.88], [5.65, 8.23, 4.02], [0.41, 1.29, 2.81], [4.52, 5.34, 0.83], [3.22, 2.75, 5.44], [9.8, 0.98, 4.27], [5.92, 6.72, 10.53], [9.31, 11.15, 10.21], [3.47, 7.47, 10.93], [8.93, 6.52, 1.48], [7.38, 11.2, 0.53], [10.82, 10.18, 3.11], [9.29, 9.03, 7.8], [0.61, 11.44, 5.04], [3.67, 7.68, 8.29], [4.06, 3.54, 2.92], [2.17, 4.73, 1.56], [10.24, 5.27, 5.02], [3.54, 10.23, 4.24], [5.72, 3.4, 4.98], [11.34, 5.73, 0.72], [9.64, 3.34, 10.34], [0.32, 10.25, 10.14], [7.97, 11.02, 3.16], [6.03, 10.67, 4.83], [7.29, 1.41, 4.97], [6.97, 1.79, 2.21], [8.3, 3.5, 5.9], [1.82, 9.77, 6.41], [8.09, 5.38, 10.04], [6.91, 0.3, 9.4], [5.1, 7.81, 1.44], [6.6, 6.14, 2.62], [9.47, 2.07, 1.85], [2.49, 5.63, 9.38], [5.14, 9.16, 6.6], [5.88, 5.06, 8.49], [11.34, 1.39, 9.85], [1.31, 7.96, 9.66], [11.43, 4.47, 2.93]], "Si": [[4.39, 2.76, 4.3], [8.72, 4.68, 4.88], [8.35, 0.3, 4.56], [4.78, 6.84, 0.19], [9.52, 0.31, 7.23], [2.56, 9.2, 5.03], [7.37, 1.68, 8.65], [10.49, 7.0, 1.36], [9.11, 9.23, 6.15], [2.74, 7.2, 9.53], [11.14, 0.21, 3.76], [8.09, 3.87, 10.63], [2.98, 6.24, 4.77], [11.0, 1.72, 1.51], [3.65, 4.92, 2.15], [0.59, 4.46, 1.42], [7.9, 5.38, 2.0], [6.9, 2.67, 5.87], [0.31, 8.74, 10.65], [8.14, 2.93, 2.11], [11.37, 5.74, 3.94], [3.14, 3.82, 6.63], [7.73, 10.8, 10.45], [0.32, 10.31, 6.17], [5.33, 7.11, 2.9], [6.14, 9.14, 5.29], [11.26, 8.76, 3.83], [8.09, 8.54, 8.77], [6.81, 6.06, 9.35], [4.83, 11.12, 3.82], [10.82, 0.04, 10.57], [6.95, 0.15, 2.01], [11.21, 2.91, 10.42], [2.21, 4.17, 8.79], [4.34, 7.76, 6.82], [7.16, 6.93, 6.48], [5.58, 3.47, 8.56]]}}, "density": {"method": "The volume that VASP's r²SCAN+rVV10 gave after the learned potential's quench.", "known_error": "It was 4% from the measured density (root mean square) in 45 oxide glasses and dense films.", "caution": "Some of these results are doubtful; see the notes after them.", "g_per_cm3": 2.28, "notes_on_the_results": {"caution": ["In this cell, 8.5% of the volume lies over 2.2 Å from any atom, where another cell of this glass has 1%. Such holes can put the density, the conductivity and the dielectric constants far under a dense film's."]}}, "thermal_conductivity": {"method": "Calculated by the harmonic theory of Allen and Feldman, in r²SCAN+rVV10 without spin, by our plane-wave PAW DFT code. That relaxed the cell's atoms again at its volume, to 0.003 eV/Å, and found its force constants by perturbation theory, at 500 eV and Γ. They were interpolated to 4×4×4 wavevectors, with the long-ranged forces of the Born charges. A mode's diffusivity sums its couplings to the others by the heat flux, and we gave that sum's delta function a Gaussian's standard deviation of 1.5 meV, which is four spacings of the lower half of the modes. The modes have Bose–Einstein statistics, and the structure is frozen at every temperature. Anharmonicity, the long free paths of sound waves, any electrons' heat and a film's interfaces are left out.", "known_error": "It usually reads low, and it failed its check on films. For about 55 bulk oxide glasses at room temperature, it gave a median 0.8 of the measured value, and 0.65 to 1.1 for eight in ten. About a quarter of those were measured as diffusivities, which we multiplied by our own heat capacities. For 19 oxide and nitride films the median was 0.8 too, but that range was 0.5 to 1.6, and it predicted the changes between one laboratory's films no better than assuming none. In–Zn and In–Ga–Zn oxides read 0.45 to 0.75, and no oxide of Hf or Zr could be checked. Other temperatures are nearly unchecked, and the cold values can be much lower still, as Si₃N₄'s was at 100 K.", "at_300_k_w_per_m_k": 0.951, "along_x_y_and_z_at_300_k_w_per_m_k": [0.976, 0.928, 0.951], "by_temperature_w_per_m_k": {"100 K": 0.432, "150 K": 0.63, "200 K": 0.77, "250 K": 0.873, "300 K": 0.951, "400 K": 1.06, "500 K": 1.13, "600 K": 1.17}}, "dielectric_response": {"method": "Perturbation theory in r²SCAN+rVV10 by our DFT code, on a shifted 2×2×2 mesh, with the ions' part from the harmonic modes at Γ. One soft mode can dominate that part in a cell.", "known_error": "These weren't themselves checked against measurements. In 356 oxide cells both constants were a median 2% above those of a method in VASP, whose static constant erred by about 25% against measured oxides. That one was 1.6 to 1.8 times too high for five of nine films with much La or Zr, and only 0.4 to 0.6 of the four highest measured constants, those of Nb₂O₅, SrTa₂O₆, LaLuO₃ and a bismuth borate.", "electronic_dielectric_constant": 2.43, "static_dielectric_constant": 4.4, "mean_born_charges_e": {"N": -1.96, "O": -1.7, "Si": 3.14}}, "run_times": ["r²SCAN+rVV10 relaxation, perturbation theory with a field and Allen–Feldman sums in our DFT code (103 atoms): 431 s on 16 vCPUs (AMD EPYC)."]}